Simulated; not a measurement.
{"material": "amorphous SiO₂/largely crystalline HfO₂ with an oxide layer of 50% Al and 50% Ge", "family": "dipole layers between amorphous silica and largely crystalline hafnia", "design": {"dopant": "Ge", "codopant": "Al", "share": 50}, "added_cations_1e14_per_cm2": {"Al": 3.63, "Ge": 3.63}, "method": "Learned potentials made this structure. NEP89 quenched the two films, and PET-MAD relaxed them, and then, with every mass set to 25 u, melted the middle of the stack at 5000 K, held it at 3200 K for 4.5 ps, cooled it to 1400 K in 9 ps and then to 100 K, and relaxed it. r²SCAN at 500 eV (PAW, Γ point, dipole correction) then relaxed it for up to 12 steps, towards 0.12 eV/Å. Atoms tagged 0 stayed where the potentials put them, and those tagged 2 moved as one body. The undoped stacks' and crystalline oxides' values were calculated beforehand in the DFT code, with the same PAW files. A threshold shift is the vacuum step of a blank, which is the same stack with a layer of HfO₂, less this stack's.", "check_against_measurements": "This method missed its check: for six elements, differences between mean shifts were 0.32 V off, where 0.25 was allowed and predicting no change gives 0.44. That supports a large change's direction, and not its size. The other quantities are unchecked. Measured with Al alone, in other stacks: +40 mV for each 10¹⁴/cm² (Suarez-Segovia et al., IEEE Electron Device Letters), and +0.12 V for 0.56 nm of its oxide (Zheng et al., IEEE Transactions on Electron Devices, 2022). No measured shift was compared for Ge.", "limits": "There is no silicon channel, gate metal or fixed charge, and the layer was put at the interface by hand. The potentials have no explicit long-range electrostatics. PET-MAD's energies favour large dipoles more than r²SCAN's do, so it probably exaggerates differences between layers. The slab's free faces can set its gap. The melt's height is fixed by an assumed volume for each oxide, which the added thickness mostly repeats.", "note": "This is one small glass. Its step scatters from glass to glass by 0.6 to 1.2 V, depending on the layer, so only the mean of many is a prediction. A state's shares are as the DFT code divides it among the atoms, and another division would give other shares.", "zero_of_the_shifts": "The blank only adds HfO₂ to HfO₂, which should shift nothing, yet its vacuum step lies 0.26 ± 0.05 V from that of the stack with no layer, for an unknown cause. So the zero of these shifts is unsure by about that much, and those from the blank were mostly more negative than the measured ones.", "threshold_shift_of_all_cells_V": {"mean": 0.237, "standard_error": 0.084, "cells": 124, "mean_from_the_stack_with_no_layer": 0.502}, "r2SCAN": {"vacuum_step_hafnia_less_silica_eV": -1.936, "slab_gap_eV": 3.721, "highest_filled_state_shares": {"O": 0.95, "Si": 0.0, "Hf": 0.05, "Ge": 0.0, "Al": 0.01}, "lowest_empty_state_shares": {"O": 0.58, "Si": 0.0, "Hf": 0.08, "Ge": 0.32, "Al": 0.01}, "threshold_shift_V": 0.54, "largest_force_left_eV_per_angstrom": 0.101, "dopants": {"Al": {"effective_coordination_number": 4.15, "oxygen_bond_angstrom": 1.787, "share_of_its_oxygens_on_Si": 0.14, "share_of_its_oxygens_on_Hf": 0.64}, "Ge": {"effective_coordination_number": 3.89, "oxygen_bond_angstrom": 1.778, "share_of_its_oxygens_on_Si": 0.07, "share_of_its_oxygens_on_Hf": 0.71}}, "Si_O_Si_bridges": 46, "oxygens_on_one_Si": 4, "O_O_bonds": 0}, "structure_from_the_learned_potentials": {"cell_angstrom": [10.5, 10.5, 29.0], "elements": "O O Si O Si O O O O O Si Si O O O O O O O Si O O Si O O O O O Si O O O O Si O Si O Si O O Si O O O Si O O O Si O Si Si Si Si Si O O O O O O O O O Si Si Si Si O Si O Si O O O Hf O O O O O O O Hf Hf O O O O O Hf Hf O O O O O O Hf Hf O O Hf O Hf O O Hf Hf O Hf Hf O O Hf O Hf O O Hf O O O O O O Hf O Hf O O Hf O O O Hf O Hf Hf O O Hf Hf O O O Ge O Al O O Ge O O Ge Al O Al O O O O Ge O Al O", "tags": "1110110010000111110001001100101010111010100110110100000000110000011111112122121211122221112122111121111112211221122212222121222211221112112221121111111111111111111111", "positions_angstrom": [[2.222, 3.459, 12.094], [10.216, 4.653, 9.607], [1.115, 0.674, 9.272], [2.556, 7.418, 8.8], [1.352, 2.088, 12.028], [6.888, 9.671, 12.828], [2.048, 0.667, 7.973], [3.734, 3.728, 6.039], [1.282, 9.661, 9.88], [0.396, 8.59, 7.755], [4.088, 7.032, 8.45], [5.14, 9.681, 6.92], [4.251, 5.845, 7.362], [3.259, 9.904, 14.584], [4.47, 10.458, 12.196], [8.155, 3.941, 12.417], [0.2, 7.295, 9.966], [0.788, 5.608, 11.816], [7.866, 5.01, 7.65], [4.957, 4.532, 6.724], [5.914, 10.472, 8.122], [8.259, 10.394, 9.39], [1.022, 4.642, 8.613], [4.654, 8.32, 7.66], [8.669, 1.941, 10.829], [6.2, 9.182, 10.329], [7.579, 8.41, 7.951], [7.849, 2.363, 8.39], [8.77, 2.443, 12.347], [9.134, 9.117, 5.878], [2.002, 0.839, 12.791], [1.551, 3.405, 7.701], [7.114, 4.265, 10.008], [1.189, 8.236, 9.103], [7.836, 1.589, 13.341], [10.186, 5.942, 10.66], [4.914, 7.922, 12.153], [7.139, 3.821, 8.47], [3.495, 5.73, 11.867], [9.204, 5.132, 5.507], [2.202, 4.902, 11.377], [6.347, 9.361, 5.845], [3.873, 10.435, 6.247], [2.221, 4.863, 9.721], [5.625, 9.353, 11.859], [7.524, 7.031, 5.764], [6.162, 5.67, 11.927], [10.21, 1.236, 8.697], [2.306, 0.413, 6.389], [1.42, 1.719, 10.449], [7.704, 5.474, 6.102], [7.001, 9.549, 8.945], [0.225, 5.644, 5.895], [2.143, 3.384, 6.159], [7.676, 8.526, 6.325], [5.615, 3.677, 7.94], [6.231, 4.824, 5.695], [2.024, 1.841, 5.656], [4.873, 6.64, 9.8], [10.369, 2.373, 12.659], [0.423, 7.21, 5.439], [0.58, 5.734, 7.489], [1.295, 9.807, 5.724], [1.266, 4.502, 5.33], [0.193, 8.676, 6.164], [4.859, 6.488, 11.426], [7.512, 4.994, 11.379], [8.747, 1.411, 9.328], [8.67, 6.126, 11.16], [7.342, 0.191, 14.016], [4.172, 9.328, 17.065], [3.478, 0.51, 13.395], [9.216, 6.943, 21.835], [6.083, 0.195, 17.906], [7.466, 9.695, 23.609], [5.719, 8.406, 23.229], [3.877, 0.298, 19.756], [2.22, 4.423, 21.645], [2.146, 7.785, 18.095], [3.97, 2.013, 23.668], [0.518, 9.005, 15.863], [7.454, 5.477, 19.934], [5.285, 3.988, 15.422], [9.222, 3.164, 23.233], [0.468, 0.579, 22.134], [5.724, 4.414, 21.648], [0.472, 2.013, 23.662], [8.708, 10.199, 14.734], [0.391, 0.196, 19.776], [9.657, 4.535, 14.903], [9.217, 8.407, 23.227], [9.197, 9.242, 19.535], [3.963, 9.697, 23.603], [7.467, 7.255, 23.656], [5.624, 5.322, 17.938], [9.199, 7.405, 18.09], [4.005, 5.525, 19.96], [7.579, 0.262, 19.958], [7.468, 5.824, 22.129], [7.564, 1.519, 18.317], [4.017, 2.943, 19.571], [3.267, 6.871, 16.032], [5.676, 9.404, 19.444], [2.322, 5.252, 17.958], [2.147, 9.333, 19.53], [3.965, 7.257, 23.655], [3.968, 4.452, 23.601], [2.168, 3.917, 19.63], [9.816, 3.118, 16.381], [0.463, 9.698, 23.6], [3.966, 5.826, 22.129], [7.33, 6.682, 18.38], [0.52, 5.458, 20.027], [7.472, 2.011, 23.67], [3.968, 0.579, 22.141], [0.47, 4.454, 23.596], [4.004, 6.81, 18.323], [5.722, 9.665, 21.65], [2.218, 6.945, 21.831], [5.722, 3.161, 23.236], [2.221, 1.693, 21.847], [0.353, 1.537, 16.32], [5.718, 6.939, 21.839], [0.416, 8.157, 19.817], [2.215, 9.669, 21.645], [9.22, 4.418, 21.646], [2.221, 3.165, 23.231], [5.721, 1.69, 21.854], [2.474, 8.971, 16.152], [3.966, 8.242, 19.782], [9.218, 1.694, 21.849], [7.469, 0.576, 22.142], [1.926, 10.337, 17.779], [7.428, 8.254, 19.78], [8.935, 10.019, 17.584], [2.217, 8.409, 23.224], [0.549, 2.962, 20.337], [5.71, 4.066, 19.587], [0.467, 5.828, 22.123], [7.472, 4.451, 23.604], [9.212, 9.668, 21.648], [9.44, 3.768, 19.702], [0.493, 6.599, 18.423], [0.468, 7.258, 23.651], [1.94, 2.332, 18.373], [5.761, 7.813, 18.055], [2.215, 5.474, 16.132], [4.051, 1.621, 16.74], [0.639, 1.112, 18.079], [9.542, 2.101, 18.367], [7.717, 5.467, 16.599], [9.334, 9.226, 15.994], [9.976, 4.598, 17.869], [4.011, 1.888, 14.003], [9.294, 6.01, 15.697], [3.53, 1.557, 18.466], [6.178, 0.319, 15.105], [5.079, 0.166, 16.409], [7.869, 2.71, 16.37], [6.046, 2.897, 17.906], [7.528, 2.929, 19.818], [8.676, 7.612, 15.438], [6.538, 4.008, 16.562], [0.579, 6.297, 16.227], [3.91, 2.873, 15.396], [2.435, 3.926, 15.465]]}, "structure_after_r2SCAN": {"cell_angstrom": [10.5, 10.5, 29.0], "elements": "O O Si O Si O O O O O Si Si O O O O O O O Si O O Si O O O O O Si O O O O Si O Si O Si O O Si O O O Si O O O Si O Si Si Si Si Si O O O O O O O O O Si Si Si Si O Si O Si O O O Hf O O O O O O O Hf Hf O O O O O Hf Hf O O O O O O Hf Hf O O Hf O Hf O O Hf Hf O Hf Hf O O Hf O Hf O O Hf O O O O O O Hf O Hf O O Hf O O O Hf O Hf Hf O O Hf Hf O O O Ge O Al O O Ge O O Ge Al O Al O O O O Ge O Al O", "tags": "1110110010000111110001001100101010111010100110110100000000110000011111112122121211122221112122111121111112211221122212222121222211221112112221121111111111111111111111", "positions_angstrom": [[2.358, 3.465, 12.018], [10.232, 4.643, 9.617], [1.112, 0.647, 9.257], [2.556, 7.418, 8.8], [1.528, 2.076, 11.987], [7.165, 9.48, 12.699], [2.048, 0.667, 7.973], [3.734, 3.728, 6.039], [1.294, 9.65, 9.892], [0.396, 8.59, 7.755], [4.088, 7.032, 8.45], [5.14, 9.681, 6.92], [4.251, 5.845, 7.362], [3.649, 9.848, 14.395], [4.745, 10.418, 12.035], [8.255, 3.871, 12.437], [0.202, 7.291, 9.97], [0.837, 5.594, 11.804], [7.866, 5.01, 7.65], [4.957, 4.532, 6.724], [5.914, 10.472, 8.122], [8.176, 10.455, 9.499], [1.022, 4.642, 8.613], [4.654, 8.32, 7.66], [8.938, 2.056, 10.738], [6.259, 9.0, 10.268], [7.579, 8.41, 7.951], [7.849, 2.363, 8.39], [8.982, 2.421, 12.289], [9.134, 9.117, 5.878], [2.327, 0.896, 12.723], [1.551, 3.405, 7.701], [7.164, 4.231, 10.018], [1.189, 8.236, 9.103], [8.111, 1.41, 13.17], [10.211, 5.93, 10.668], [5.051, 7.852, 12.193], [7.139, 3.821, 8.47], [3.526, 5.762, 11.859], [9.204, 5.132, 5.507], [2.255, 4.918, 11.341], [6.347, 9.361, 5.845], [3.873, 10.435, 6.247], [2.242, 4.883, 9.693], [5.825, 9.229, 11.812], [7.524, 7.031, 5.764], [6.191, 5.569, 11.936], [10.202, 1.125, 8.622], [2.306, 0.413, 6.389], [1.434, 1.704, 10.417], [7.704, 5.474, 6.102], [7.001, 9.549, 8.945], [0.225, 5.644, 5.895], [2.143, 3.384, 6.159], [7.676, 8.526, 6.325], [5.615, 3.677, 7.94], [6.231, 4.824, 5.695], [2.024, 1.841, 5.656], [4.886, 6.619, 9.797], [10.566, 2.328, 12.684], [0.423, 7.21, 5.439], [0.58, 5.734, 7.489], [1.295, 9.807, 5.724], [1.266, 4.502, 5.33], [0.193, 8.676, 6.164], [4.926, 6.445, 11.422], [7.566, 4.922, 11.405], [8.778, 1.418, 9.295], [8.703, 6.081, 11.205], [7.783, -0.024, 13.831], [4.802, 9.123, 16.834], [3.816, 0.498, 13.254], [9.969, 6.841, 21.64], [6.723, 0.107, 17.802], [8.22, 9.594, 23.413], [6.472, 8.305, 23.034], [4.586, 0.206, 19.589], [2.974, 4.322, 21.45], [2.855, 7.661, 17.924], [4.723, 1.911, 23.472], [1.108, 8.903, 15.643], [8.201, 5.372, 19.726], [5.977, 3.826, 15.24], [9.976, 3.063, 23.038], [1.221, 0.478, 21.939], [6.477, 4.313, 21.453], [1.225, 1.912, 23.467], [9.22, 9.992, 14.433], [1.118, 0.093, 19.576], [10.395, 4.436, 14.7], [9.97, 8.306, 23.032], [9.934, 9.142, 19.325], [4.717, 9.596, 23.408], [8.221, 7.154, 23.46], [6.359, 5.249, 17.718], [9.937, 7.297, 17.888], [4.772, 5.463, 19.752], [8.336, 0.147, 19.768], [8.221, 5.722, 21.934], [8.273, 1.41, 18.123], [4.771, 2.87, 19.43], [3.974, 6.732, 15.852], [6.445, 9.271, 19.303], [3.045, 5.14, 17.779], [2.874, 9.222, 19.328], [4.718, 7.156, 23.46], [4.721, 4.351, 23.405], [2.895, 3.816, 19.446], [10.527, 3.01, 16.176], [1.217, 9.597, 23.404], [4.72, 5.725, 21.934], [8.07, 6.579, 18.172], [1.265, 5.342, 19.843], [8.225, 1.909, 23.474], [4.722, 0.478, 21.946], [1.223, 4.352, 23.401], [4.758, 6.756, 18.067], [6.475, 9.564, 21.455], [2.972, 6.844, 21.636], [6.476, 3.06, 23.04], [2.974, 1.592, 21.651], [1.095, 1.459, 16.129], [6.471, 6.838, 21.643], [1.139, 8.047, 19.642], [2.969, 9.568, 21.45], [9.974, 4.317, 21.45], [2.974, 3.063, 23.036], [6.474, 1.588, 21.658], [3.063, 8.823, 15.949], [4.709, 8.156, 19.565], [9.972, 1.592, 21.654], [8.223, 0.475, 21.947], [2.569, 10.171, 17.563], [8.19, 8.124, 19.614], [9.542, 9.895, 17.35], [2.97, 8.308, 23.029], [1.286, 2.852, 20.161], [6.454, 4.007, 19.386], [1.22, 5.727, 21.928], [8.226, 4.35, 23.408], [9.965, 9.567, 21.453], [10.174, 3.633, 19.512], [1.22, 6.486, 18.246], [1.222, 7.156, 23.456], [2.7, 2.193, 18.237], [6.532, 7.754, 17.862], [2.919, 5.347, 15.965], [4.746, 1.5, 16.605], [1.384, 1.018, 17.877], [10.262, 1.968, 18.168], [8.464, 5.309, 16.424], [9.927, 9.12, 15.741], [10.73, 4.465, 17.689], [4.51, 1.803, 13.84], [10.018, 5.9, 15.504], [4.317, 1.501, 18.348], [6.742, 0.112, 15.017], [5.704, 0.003, 16.331], [8.578, 2.567, 16.159], [6.772, 2.813, 17.723], [8.253, 2.81, 19.631], [9.324, 7.465, 15.243], [7.261, 3.878, 16.349], [1.298, 6.204, 16.044], [4.581, 2.736, 15.253], [3.116, 3.791, 15.328]]}, "run_times": ["melt and quench of 2 cells with the learned potential PET-MAD, 64 runs (166 atoms): 2,075 to 5,449 s each on 4 vCPUs (AMD EPYC, Intel Xeon).", "r²SCAN relaxation, 128 runs (166 atoms): 101 to 726 s each on 16 vCPUs (AMD EPYC, Intel Xeon).", "HSE06 single point, 4 runs (166 atoms): 355 to 490 s each on 16 vCPUs (AMD EPYC)."]}